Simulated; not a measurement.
{"formula": "CaLaNi2Ga4", "space_group": "Amm2", "property": "electric field gradients and quadrupole couplings", "method": {"name": "r²SCAN", "program": "our DFT code", "known_error": "In our tests on 74 crystals, 83 quadrupole couplings of various elements lay typically 10% from the measured ones, and within 25% four times in five, though small ones can be far off."}, "notes": ["The gradients are for atoms at rest. Vzz is the tensor's principal value of largest size. A coupling is the size of eQVzz/h, for the isotope's tabulated quadrupole moment Q (Stone, IAEA, INDC(NDS)-0833, 2021). A site's number counts its element's sites in the structure's order."], "caution": "Some of these results are doubtful; see the notes after them.", "structure": {"cell": {"a": 6.904, "b": 4.022, "c": 10.806}, "sites": [["Ca", "2a", 0, 0, 0], ["La", "2b", 0.5, 0, 0.1089], ["Ni", "2a", 0, 0, 0.2728], ["Ni", "2b", 0.5, 0, 0.8344], ["Ga", "4c", 0.1895, 0, 0.7245], ["Ga", "4c", 0.3048, 0, 0.3888]], "relaxed_in": "r²SCAN", "starting_structure": "a guess, made by putting other elements into a known structure and scaling its cell"}, "values": {"sites": {"Ca": {"Vzz_1e21_V_per_m2": -2.46, "asymmetry": 0.93, "isotope": "43Ca", "quadrupole_coupling_size_MHz": 2.43, "highest_NQR_line_MHz": 0.472}, "La": {"Vzz_1e21_V_per_m2": 12.3, "asymmetry": 0.8, "isotope": "139La", "quadrupole_coupling_size_MHz": 61.3, "highest_NQR_line_MHz": 12.2}, "Ni1": {"Vzz_1e21_V_per_m2": -2.52, "asymmetry": 0.08, "isotope": "61Ni", "quadrupole_coupling_size_MHz": 9.87, "highest_NQR_line_MHz": 4.94}, "Ni2": {"Vzz_1e21_V_per_m2": -2.42, "asymmetry": 0.08, "isotope": "61Ni", "quadrupole_coupling_size_MHz": 9.47, "highest_NQR_line_MHz": 4.74}, "Ga1": {"Vzz_1e21_V_per_m2": 7.9, "asymmetry": 0.17, "Vzz_axis": "at 56° to its shortest bond (to Ni)", "isotope": "69Ga", "quadrupole_coupling_size_MHz": 32.7, "highest_NQR_line_MHz": 16.4}, "Ga2": {"Vzz_1e21_V_per_m2": 4.84, "asymmetry": 0.06, "Vzz_axis": "along c", "isotope": "69Ga", "quadrupole_coupling_size_MHz": 20.0, "highest_NQR_line_MHz": 10.0}}}, "ground_state": {"method": "r²SCAN", "program": "our DFT code", "energy_above_hull_meV_per_atom": 34, "magnetic_order": "none"}, "notes_on_the_results": {"notes": ["By Löwdin's projections, Ga1's p orbital along the axis of Vzz holds 0.73 electrons, and the two across it 0.82 each on average; Ga2's p orbital along the axis of Vzz holds 0.75 electrons, and the two across it 0.81 each on average. These counts move charge from anions to cations, so they compare only between sites with like neighbours, and to about 0.03 electron. In our tests an imbalance of under 0.2 electron followed the gradient poorly.", "The gradient at Ni1 and Ni2 is less sure than the known error says. In our repeats of gradients over 0.3 × 10²¹ V/m² that passed our other checks, our DFT code's and VASP's sizes differed by over a quarter at 17 of 48 sites of Ni and 12 of 44 of Ir, against 4% of all others.", "At Ca, La, Ni1 and Ni2, a coarser mesh of k-points may change the gradient by up to a quarter, or by 0.04 × 10²¹ V/m² where it is small.", "Where the asymmetry is near 1, Vzz's sign and axis say little."]}, "run_times": {"this_property": ["Our DFT code, r²SCAN single point with electric field gradients, 2 runs (8 atoms): 17 s (1,344 k-points) and 40 s (2,700 k-points) on 16 vCPUs (AMD EPYC).", "Our DFT code, r²SCAN single point (8 atoms, 600 k-points): 67 s on 4 vCPUs (AMD EPYC).", "Together these used 20 vCPU-minutes."]}}